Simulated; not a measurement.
{"formula": "LuNbO4", "space_group": "C2/c", "property": "lattice thermal conductivity", "of": {"temperature_K": 300}, "method": {"name": "the phonons' Boltzmann equation with three-phonon, four-phonon and isotope scattering, and wave-like tunnelling between branches, on forces from r²SCAN", "program": "The DFT code, phono3py 4.13 and FourPhonon 1.3, with our own scripts for the force constants", "known_error": "In our test of r²SCAN near 300 K on 44 crystals that are bonded in three dimensions, it lay typically 13% above single crystals' measured values and 50% above polycrystals', and one in ten was off by a factor of 2."}, "notes": ["The crystal is taken as perfectly ordered, and any mixing of its elements on one kind of site, as in a solid solution, would usually lower the conductivity, and greatly if their masses differ widely.", "The conductivity is a mean over directions, for the perfect lattice as it is at 0 K, whether or not that survives to this temperature.", "The force constants were fitted to the forces in 118 randomly displaced supercells, with Born charges found by perturbation theory with r²SCAN.", "The strongest bonds set the cubic forces' share, which says little of a loosely held atom.", "The carriers' medians are weighted by the heat that each mode carries, and that of the free path needn't be the product of the other two. These medians follow whichever modes still carry the heat, so more scattering can raise them.", "Branches are counted from the lowest at each wavevector.", "The phonons' mesh has 770 wavevectors, and a listed mode's share of the heat is that of all its equivalent wavevectors together. The modes nearest Γ also stand for the longer waves that the mesh misses, so their shares, and those of the lowest frequencies, depend on the mesh.", "Tunnelling between branches is in the conductivity, and is left out of the shares of the heat and of the medians. Tunnelling isn't calculated again for any figure in grains, with one isotope or without four-phonon scattering.", "The grains' walls are taken to scatter every phonon.", "Wavevectors q are in the reciprocal axes of the conventional cell.", "The remaining notes are on the crystal's structure and ground state.", "In a wide-gap oxide of Ti, V, Nb, Ta, Mo or W, the gap in r²SCAN is typically 0 to 15% below the measured edge of absorption, by our tests."], "values": {"conductivity_W_per_m_K": 4.9, "conductivity_by_axis_W_per_m_K": {"a": 5.4, "b": 4.0, "c": 5.2}, "principal_conductivities_W_per_m_K": [4.0, 5.2, 5.5], "isotopically_pure_conductivity_W_per_m_K": 4.9, "conductivity_in_100_nm_grains_W_per_m_K": 3.7, "lattice_thermal_diffusivity_mm2_per_s": 1.9, "isochoric_heat_capacity_MJ_per_m3_K": 2.65, "heat_carriers": {"median_free_path_nm": 19, "median_speed_km_per_s": 2.9, "median_lifetime_ps": 5.9, "percent_of_heat_capacity_that_carries_half_the_heat": 1.0}, "frequency_below_which_heat_is_carried_cm-1": {"50%": 66, "90%": 309}, "percent_of_heat_by_frequency_cm-1": {"0 to 50": 33, "50 to 100": 36, "100 to 150": 10, "150 to 200": 5, "200 to 250": 3, "250 to 300": 2, "300 to 350": 2, "350 to 400": 3, "400 to 450": 1, "over 450": 4}, "percent_of_heat_by_branch": {"1": 17, "2": 29, "3": 25, "4": 2, "5": 2, "6": 3, "7 to 36": 22}, "modes_that_carry_the_most_heat": [{"branch": 3, "at": "q = (1/7, 0, 0)", "equivalent_wavevectors": 2, "frequency_cm-1": 57, "speed_km_per_s": 6.1, "lifetime_ps": 29, "percent_of_heat": 3.5}, {"branch": 3, "at": "q = (0, 1/5, 0)", "equivalent_wavevectors": 2, "frequency_cm-1": 35, "speed_km_per_s": 5.5, "lifetime_ps": 38, "percent_of_heat": 3.0}, {"branch": 2, "at": "q = (1/7, 0, −1/11)", "equivalent_wavevectors": 2, "frequency_cm-1": 26, "speed_km_per_s": 3.7, "lifetime_ps": 71, "percent_of_heat": 3.0}, {"branch": 3, "at": "q = (0, 0, 1/11)", "equivalent_wavevectors": 2, "frequency_cm-1": 48, "speed_km_per_s": 5.7, "lifetime_ps": 23, "percent_of_heat": 2.6}, {"branch": 2, "at": "q = (0, 0, 1/11)", "equivalent_wavevectors": 2, "frequency_cm-1": 26, "speed_km_per_s": 3.8, "lifetime_ps": 53, "percent_of_heat": 2.6}, {"branch": 3, "at": "q = (1/7, 1/5, 0)", "equivalent_wavevectors": 4, "frequency_cm-1": 62, "speed_km_per_s": 5.5, "lifetime_ps": 14, "percent_of_heat": 2.2}, {"branch": 2, "at": "q = (1/7, 1/5, −1/11)", "equivalent_wavevectors": 4, "frequency_cm-1": 31, "speed_km_per_s": 3.3, "lifetime_ps": 37, "percent_of_heat": 2.1}, {"branch": 2, "at": "q = (0, 1/5, 1/11)", "equivalent_wavevectors": 4, "frequency_cm-1": 33, "speed_km_per_s": 3.2, "lifetime_ps": 32, "percent_of_heat": 1.8}], "heat_capacity_weighted_anharmonic_linewidth_percent_of_frequency": 2.5, "cubic_forces_at_classical_thermal_displacements_percent_of_harmonic": 14, "four_phonon_percent_of_heat_carrying_phonons_scattering": 7, "tunnelling_percent_of_conductivity": 8}, "structure": {"cell": {"a": 7.015, "b": 10.833, "c": 5.054, "beta": 132.18}, "sites": [["Lu", "4e", 0, 0.1282, 0.25], ["Nb", "4e", 0, 0.6098, 0.25], ["O", "8f", 0.1652, 0.2881, 0.6631], ["O", "8f", 0.2498, 0.0324, 0.7931]], "relaxed_in": "r²SCAN", "starting_structure": "a calculated one from the Materials Project"}, "ground_state": {"method": "r²SCAN", "program": "dft", "energy_above_hull_meV_per_atom": 0, "magnetic_order": "none"}, "notes_on_the_results": {"notes": ["The direction of the lowest principal value lies along b.", "The conductivity would be 7% higher without four-phonon scattering, and 1% lower in the relaxation-time approximation.", "Our own correction for the longest sound waves, which phono3py's mesh samples poorly, gives 13% of the conductivity.", "A separate calculation of its harmonic spectrum, by frozen waves, found no imaginary mode at its own wavevectors."]}, "run_times": {"this_property": ["Drawing of randomly displaced supercells: 1 s on 4 vCPUs (Intel Xeon).", "r²SCAN single point, 108 runs: from 8 s (36 atoms, 4 k-points) to 82 s (60 atoms, 6 k-points) on 4 vCPUs, summing to 56 min.", "r²SCAN single point, 14 runs (60 atoms): from 11 s (2×2×2 k-mesh) to 90 s (12 k-points) on 16 vCPUs, summing to 4.5 min.", "r²SCAN DFPT permittivity and Born charges with their ground state (12 atoms, 75 k-points, 144-point k-mesh for the field's response in a reduced basis): 2.7 min on 16 vCPUs (AMD EPYC).", "phono3py and FourPhonon, phonon Boltzmann transport with three-phonon scattering and randomly sampled four-phonon processes, after a fit of force constants to given forces (12 atoms, 770 three-phonon q-points): 8.4 min on 16 vCPUs (AMD EPYC).", "Together these used 7.9 vCPU-hours."]}}